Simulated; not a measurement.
{"material": "W(110) on ZrO₂(−111) (baddeleyite structure)", "family": "metal films on oxides and halides", "design": {"metal": "W(110)", "substrate": "ZrO2(-111)"}, "interface": "W(110) on ZrO₂(−111) (baddeleyite structure)", "metal_structure": "bcc", "model": "A clean film on a clean face, at 0 K. It is strained to a common cell with at least six of its atoms to a layer, and never to a smaller one or a multiple of that, even where the two lattices match, so it usually meets the face at many different sites. The work of adhesion is the work to part them, or twice the metal's surface energy if that is less. The contact angle follows from it by the Young–Dupré equation.", "method": "r²SCAN+rVV10 with PAW at 450 eV, in the DFT code. The learned potential PET-MAD searched for the face's reconstruction and the film's placing, and DFT relaxed the lowest that it found, with the ceramic's lower half held and the film's outer layers rigid. There is no dipole correction. Each material's crystal and surface energy, and an insulator's band edges, were calculated once beforehand, and aren't among this design's timed runs.", "check_against_measurements": {"summary": "The work of adhesion was compared with published wetting, mostly read at second hand (Harding 1970, Ogino 1973, Li 1992, Gladkikh 2015, and others). Nearly all is of liquid drops, whose works were divided by 0.78, the median ratio of the liquids' measured tensions to the calculated surface energies. On 46 pairs, changes were 0.73 J/m² off, against 0.84 for predicting none, but changes of substrate alone were no better than predicting none, and Fe, Co and Ni on silica came out about 1 J/m² too low. So the least change is supported only for a change of metal. A single contact angle, fitted to all pairs, does better, at 0.60. Pairs that reacted in the laboratory were left out, though some are allowed here, such as Ti on MgO. The angle was not scored, and the height and the barrier are unchecked. Three pairs that were found later, on Y₂O₃ and BaTiO₃, were missed by 0.4 to 0.6 J/m², and leave those figures nearly as they are. Only 16 of the listed crystals were compared, so the rest are unchecked, as are films of Sb, Bi and compounds.", "properties": {"work of adhesion": {"bar": "missed, with an error in a change of 0.73 J/m² where at most 0.45 was allowed, and 73% of signs right where 80% were needed", "least_change_taken_as_resolved": "0.8 J/m²"}}, "failed": {"a work of adhesion's change between two substrates": "an error in a change of 0.68 J/m², against a bar of 0.45 and 0.60 for predicting no change"}}, "work_of_adhesion_J_per_m2": 1.82, "work_to_part_J_per_m2": 1.82, "work_to_part_before_sides_relax_J_per_m2": 2.78, "work_to_part_by_PET_MAD_J_per_m2": 1.3, "given_back_as_sides_relax_J_per_m2": {"film": 0.24, "ceramic": 0.72}, "contact_angle_degrees": 122, "metal_surface_energy_J_per_m2": 3.91, "ceramic_surface_energy_mean_of_both_faces_J_per_m2": 1.38, "first_layer_above_highest_ceramic_atom_angstrom": 1.54, "first_layer_to_nearest_ceramic_atom": {"W–O": {"least_angstrom": 1.92, "mean_angstrom": 2.44, "film_atoms": 13, "film_atoms_near_the_least": 5, "near_means_within_angstrom": 0.35}, "W–Zr": {"least_angstrom": 2.85, "mean_angstrom": 3.18, "film_atoms": 13, "film_atoms_near_the_least": 5, "near_means_within_angstrom": 0.35}}, "in_the_top_angstrom_of_a_cell_of_the_bare_face": "4 O and 1 Zr", "area_angstrom2": 88.7, "film_principal_strains": [0.0278, -0.0606], "angle_as_laid_between_film_shortest_in_plane_bond_and_face_shortest_repeat_degrees": 21.4, "k_mesh": [4, 2, 1], "electron_barrier_with_HSE06_edges_eV": 1.49, "ceramic_HSE06_gap_on_its_mesh_eV": 5.23, "barrier_range_over_the_middle_atoms_eV": 0.8, "barrier_definition": "The bulk's HSE06 conduction edge, lined up on the electrostatic potential at the slab's middle atoms, less the slab's r²SCAN+rVV10 Fermi level. The range is the span of those atoms' line-ups. That span is between single sites of a thin, relaxed slab, and isn't the mean's error. In 173 test designs the innermost atoms alone moved the mean by at most about 0.25 eV.", "bulk_HSE06_and_r2SCAN_edges_seconds_on_16_CPUs": 103, "crystals": ["ZrO₂ is indexed in P21/c, with a = 5.131 Å, b = 5.232 Å, c = 5.290 Å, β = 99.2°, as DFT relaxed it."], "structure_relaxed_by_PET_MAD": {"cell_angstrom": [[6.755, 0.0, 0.0], [-0.245, 13.131, 0.0], [0.0, 0.0, 28.255]], "elements": ["O", "O", "O", "O", "O", "O", "Zr", "Zr", "O", "O", "Zr", "Zr", "Zr", "Zr", "O", "O", "Zr", "Zr", "O", "O", "O", "O", "O", "O", "O", "O", "O", "O", "O", "O", "Zr", "Zr", "O", "O", "Zr", "Zr", "Zr", "Zr", "O", "O", "Zr", "Zr", "O", "O", "O", "O", "O", "O", "O", "O", "O", "O", "O", "O", "Zr", "Zr", "O", "O", "Zr", "Zr", "Zr", "Zr", "O", "O", "Zr", "Zr", "O", "O", "O", "O", "O", "O", "W", "W", "W", "W", "W", "W", "W", "W", "W", "W", "W", "W", "W", "W", "W", "W", "W", "W", "W", "W", "W", "W", "W", "W", "W", "W", "W", "W", "W", "W", "W", "W", "W", "W", "W", "W", "W", "W", "W", "W", "W", "W", "W", "W", "W", "W", "W", "W", "W", "W", "W", "W"], "positions_angstrom": [[1.728, 1.572, 5.5], [4.982, 8.137, 5.5], [4.702, 2.448, 5.938], [1.202, 9.013, 5.938], [3.224, 5.801, 6.017], [6.479, 12.367, 6.017], [6.711, 1.498, 6.373], [3.211, 8.064, 6.373], [0.113, 3.634, 6.358], [3.368, 10.199, 6.358], [4.855, 4.407, 6.643], [1.355, 10.973, 6.643], [1.436, 5.115, 6.913], [4.691, 11.681, 6.913], [6.225, 6.0, 6.698], [2.725, 12.566, 6.698], [3.099, 1.501, 6.938], [6.354, 8.067, 6.938], [2.896, 3.671, 7.44], [6.15, 10.236, 7.44], [5.1, 0.525, 7.634], [1.6, 7.091, 7.634], [1.13, 1.45, 7.989], [4.385, 8.015, 7.989], [5.102, 4.09, 8.623], [1.602, 10.656, 8.623], [1.15, 4.805, 9.0], [4.405, 11.371, 9.0], [3.37, 1.708, 9.226], [-0.13, 8.273, 9.226], [3.125, 3.917, 9.546], [6.38, 10.483, 9.546], [3.343, 5.962, 9.634], [-0.157, 12.528, 9.634], [4.875, 0.29, 9.808], [1.375, 6.855, 9.808], [1.389, 0.954, 9.969], [4.644, 7.52, 9.969], [6.182, 1.842, 10.194], [2.697, 8.415, 10.118], [6.386, 3.872, 10.23], [2.906, 10.424, 10.244], [6.154, 6.099, 10.555], [2.669, 12.657, 10.589], [1.635, 2.973, 10.795], [4.879, 9.539, 10.819], [4.43, 3.848, 11.17], [0.939, 10.225, 11.128], [1.582, 6.555, 11.828], [4.834, 13.025, 11.875], [1.204, 0.606, 12.222], [4.409, 7.3, 12.222], [6.69, 4.126, 12.336], [3.092, 10.696, 12.411], [6.36, 6.311, 12.639], [2.927, 12.912, 12.717], [3.364, 1.818, 12.764], [6.414, 8.268, 13.584], [1.4, 2.671, 12.995], [4.479, 9.265, 13.134], [4.749, 3.312, 13.167], [1.072, 9.888, 13.137], [2.706, 4.143, 13.679], [5.901, 10.818, 13.1], [2.918, 6.264, 13.458], [6.233, 12.827, 13.406], [6.288, 2.03, 13.749], [2.494, 8.497, 13.788], [4.928, 5.311, 13.819], [1.41, 11.777, 14.052], [0.958, 6.01, 14.102], [4.263, 13.016, 14.464], [4.614, 10.018, 16.17], [7.233, 11.071, 15.988], [5.536, 12.962, 16.168], [9.735, 12.011, 15.888], [8.074, 14.012, 16.112], [6.424, 15.913, 15.833], [4.916, 18.079, 15.892], [3.821, 14.958, 16.046], [9.088, 17.005, 15.824], [7.53, 19.094, 16.029], [5.974, 21.249, 15.77], [10.186, 20.133, 16.174], [8.866, 8.982, 15.934], [4.119, 8.475, 18.287], [6.707, 9.464, 18.232], [5.073, 11.496, 18.316], [9.237, 10.477, 18.255], [7.655, 12.48, 18.29], [6.027, 14.534, 18.271], [4.426, 16.532, 18.18], [10.197, 13.5, 18.277], [8.583, 15.526, 18.227], [7.013, 17.539, 18.205], [5.463, 19.566, 18.236], [9.606, 18.535, 18.243], [8.012, 20.59, 18.239], [4.574, 9.972, 20.52], [7.153, 10.982, 20.52], [5.557, 13.002, 20.52], [9.732, 11.992, 20.52], [8.136, 14.012, 20.52], [6.539, 16.032, 20.52], [4.943, 18.053, 20.52], [3.96, 15.022, 20.52], [9.118, 17.043, 20.52], [7.522, 19.063, 20.52], [5.925, 21.083, 20.52], [10.101, 20.073, 20.52], [8.75, 8.962, 20.52], [4.083, 8.457, 22.755], [6.662, 9.467, 22.755], [5.065, 11.487, 22.755], [9.241, 10.477, 22.755], [7.644, 12.497, 22.755], [6.048, 14.517, 22.755], [4.451, 16.538, 22.755], [10.223, 13.507, 22.755], [8.627, 15.527, 22.755], [7.03, 17.548, 22.755], [5.434, 19.568, 22.755], [9.61, 18.558, 22.755], [8.013, 20.578, 22.755]]}, "structure_relaxed_by_DFT": {"cell_angstrom": [[6.755, 0.0, 0.0], [-0.245, 13.131, 0.0], [0.0, 0.0, 28.255]], "elements": ["O", "O", "O", "O", "O", "O", "Zr", "Zr", "O", "O", "Zr", "Zr", "Zr", "Zr", "O", "O", "Zr", "Zr", "O", "O", "O", "O", "O", "O", "O", "O", "O", "O", "O", "O", "Zr", "Zr", "O", "O", "Zr", "Zr", "Zr", "Zr", "O", "O", "Zr", "Zr", "O", "O", "O", "O", "O", "O", "O", "O", "O", "O", "O", "O", "Zr", "Zr", "O", "O", "Zr", "Zr", "Zr", "Zr", "O", "O", "Zr", "Zr", "O", "O", "O", "O", "O", "O", "W", "W", "W", "W", "W", "W", "W", "W", "W", "W", "W", "W", "W", "W", "W", "W", "W", "W", "W", "W", "W", "W", "W", "W", "W", "W", "W", "W", "W", "W", "W", "W", "W", "W", "W", "W", "W", "W", "W", "W", "W", "W", "W", "W", "W", "W", "W", "W", "W", "W", "W", "W"], "positions_angstrom": [[1.728, 1.572, 5.5], [4.982, 8.137, 5.5], [4.702, 2.448, 5.938], [1.202, 9.013, 5.938], [3.224, 5.801, 6.017], [6.479, 12.367, 6.017], [6.711, 1.498, 6.373], [3.211, 8.064, 6.373], [0.113, 3.634, 6.358], [3.368, 10.199, 6.358], [4.855, 4.407, 6.643], [1.355, 10.973, 6.643], [1.436, 5.115, 6.913], [4.691, 11.681, 6.913], [6.225, 6.0, 6.698], [2.725, 12.566, 6.698], [3.099, 1.501, 6.938], [6.354, 8.067, 6.938], [2.896, 3.671, 7.44], [6.15, 10.236, 7.44], [5.1, 0.525, 7.634], [1.6, 7.091, 7.634], [1.13, 1.45, 7.989], [4.385, 8.015, 7.989], [5.102, 4.09, 8.623], [1.602, 10.656, 8.623], [1.15, 4.805, 9.0], [4.405, 11.371, 9.0], [3.37, 1.708, 9.226], [-0.13, 8.273, 9.226], [3.125, 3.917, 9.546], [6.38, 10.483, 9.546], [3.343, 5.962, 9.634], [-0.157, 12.528, 9.634], [4.875, 0.29, 9.808], [1.375, 6.855, 9.808], [1.389, 0.954, 9.969], [4.644, 7.52, 9.969], [6.177, 1.848, 10.174], [2.694, 8.417, 10.089], [6.391, 3.881, 10.233], [2.912, 10.419, 10.251], [6.147, 6.09, 10.543], [2.656, 12.656, 10.561], [1.631, 2.978, 10.784], [4.877, 9.545, 10.776], [4.427, 3.849, 11.152], [0.948, 10.226, 11.116], [1.57, 6.578, 11.807], [4.822, 13.014, 11.842], [1.202, 0.611, 12.197], [4.434, 7.308, 12.212], [6.691, 4.116, 12.328], [3.107, 10.699, 12.398], [6.375, 6.318, 12.652], [2.919, 12.912, 12.701], [3.354, 1.821, 12.736], [6.453, 8.288, 13.514], [1.389, 2.678, 13.004], [4.515, 9.278, 13.162], [4.751, 3.284, 13.125], [1.124, 9.892, 13.124], [2.708, 4.131, 13.654], [5.948, 10.836, 13.079], [2.954, 6.287, 13.439], [6.224, 12.844, 13.378], [6.261, 1.988, 13.676], [2.512, 8.48, 13.72], [4.924, 5.263, 13.788], [1.431, 11.821, 14.058], [0.993, 5.996, 14.081], [4.244, 13.048, 14.432], [4.56, 9.984, 16.128], [7.187, 11.052, 15.954], [5.506, 12.949, 16.138], [9.707, 11.976, 15.85], [8.049, 13.987, 16.059], [6.397, 15.912, 15.888], [4.916, 18.094, 15.866], [3.799, 14.931, 15.998], [9.078, 17.0, 15.819], [7.508, 19.091, 16.004], [5.929, 21.206, 15.786], [10.171, 20.146, 16.136], [8.786, 8.959, 15.946], [4.083, 8.468, 18.257], [6.658, 9.457, 18.205], [5.032, 11.492, 18.261], [9.196, 10.475, 18.221], [7.615, 12.483, 18.234], [5.993, 14.537, 18.238], [4.393, 16.535, 18.163], [10.168, 13.493, 18.232], [8.569, 15.518, 18.195], [6.987, 17.535, 18.172], [5.43, 19.566, 18.212], [9.57, 18.536, 18.209], [7.977, 20.582, 18.219], [4.542, 9.968, 20.484], [7.122, 10.978, 20.484], [5.525, 12.999, 20.484], [9.701, 11.988, 20.484], [8.104, 14.009, 20.484], [6.508, 16.029, 20.484], [4.911, 18.049, 20.484], [3.928, 15.019, 20.484], [9.087, 17.039, 20.484], [7.49, 19.059, 20.484], [5.894, 21.08, 20.484], [10.069, 20.069, 20.484], [8.718, 8.958, 20.484], [4.051, 8.453, 22.72], [6.63, 9.463, 22.72], [5.034, 11.483, 22.72], [9.209, 10.473, 22.72], [7.613, 12.494, 22.72], [6.016, 14.514, 22.72], [4.42, 16.534, 22.72], [10.192, 13.504, 22.72], [8.595, 15.524, 22.72], [6.999, 17.544, 22.72], [5.402, 19.564, 22.72], [9.578, 18.554, 22.72], [7.981, 20.574, 22.72]]}, "run_times": ["search of a film's placings with PET-MAD (124 atoms): 87 s on 16 vCPUs (Intel Xeon).", "r²SCAN+rVV10 relaxation of a slab, 5 runs (52 to 124 atoms): 33 to 331 s each on 16 vCPUs (AMD EPYC).", "r²SCAN+rVV10 levels of a slab (124 atoms): 121 s on 16 vCPUs (Intel Xeon)."]}